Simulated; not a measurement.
{"formula": "Na2Pt(OH)6", "space_group": "P-3", "property": "Seebeck coefficient against doping and temperature", "of": {"carriers": "electrons"}, "method": {"name": "Boltzmann equation at a constant relaxation time, on HSE06's bands with spin–orbit coupling, as our own script fitted them to its levels and r²SCAN's", "program": "The DFT code and BoltzTraP2 26.3.1", "known_error": "In our only tests with gaps over 1 eV in r²SCAN, on three oxides and TiCoSb, whose gaps reach 2.2 eV, it fell short of all 14 measured coefficients, typically by a third."}, "notes": ["BoltzTraP2 interpolated the bands from 201 k-points that symmetry leaves distinct, and misses further points near the edges by about 1 meV.", "Each mass is that of one parabolic band with as many electrons and the same conductivity or Seebeck coefficient.", "The values without an axis are for grains of all orientations side by side.", "While one sign of carrier conducts, the coefficient depends on how the relaxation time changes with energy, and not on its length. The second set of values has scattering in proportion to the density of states, which in doped crystals missed measurements by more, nearly always falling short, and sometimes had the wrong sign.", "Doping only moves the Fermi level in the static crystal's bands, which is crude at 10²¹ per cm³. Phonon drag and polarons are left out, and whether the crystal can be so doped or so heated isn't calculated.", "The remaining notes are on the crystal's structure and ground state.", "In our tests on compounds of Rh, Ir, Pd, Pt or Au with oxygen or a halogen, the gap in r²SCAN+rVV10 was typically 30 to 50% narrower than HSE06's, which may itself be too wide."], "caution": "Some of these results are doubtful; see the notes after them.", "structure": {"cell": {"a": 5.758, "c": 4.545}, "sites": [["Na", "2d", "1/3", "2/3", -0.056], ["Pt", "1a", 0, 0, 0], ["O", "6g", 0.0216, 0.3025, 0.247], ["H", "6g", 0.1479, 0.3325, 0.4057]], "relaxed_in": "r²SCAN+rVV10", "starting_structure": "a measured one, of the deuterated compound, from the Crystallography Open Database"}, "values": {"net_doping_per_cm3": [1e+18, 1e+19, 1e+20, 1e+21], "seebeck_coefficient_microvolt_per_K": {"300 K": [-656, -458, -263, -90], "600 K": [-736, -538, -340, -153], "900 K": [-784, -586, -388, -196]}, "seebeck_coefficient_with_scattering_by_density_of_states_microvolt_per_K": {"300 K": [-608, -410, -220, -70], "600 K": [-695, -497, -300, -116], "900 K": [-740, -541, -344, -151]}, "seebeck_coefficient_by_axis_microvolt_per_K": {"a": {"300 K": [-651, -453, -258, -88], "600 K": [-735, -536, -339, -155], "900 K": [-786, -588, -390, -200]}, "c": {"300 K": [-662, -464, -269, -93], "600 K": [-737, -539, -341, -151], "900 K": [-781, -582, -385, -191]}}, "conductivity_over_relaxation_time_1e18_per_ohm_m_s": {"300 K": [0.02, 0.2, 1.9, 17], "600 K": [0.017, 0.17, 1.7, 15], "900 K": [0.014, 0.14, 1.4, 13]}, "conductivity_over_relaxation_time_by_axis_1e18_per_ohm_m_s": {"a": {"300 K": [0.017, 0.17, 1.7, 14], "600 K": [0.014, 0.14, 1.4, 13], "900 K": [0.012, 0.12, 1.2, 11]}, "c": {"300 K": [0.025, 0.25, 2.5, 22], "600 K": [0.022, 0.22, 2.2, 20], "900 K": [0.019, 0.19, 1.9, 17]}}, "fermi_level_above_the_conduction_band_bottom_eV": {"300 K": [-0.14, -0.08, -0.01, 0.08], "600 K": [-0.33, -0.21, -0.08, 0.06], "900 K": [-0.54, -0.36, -0.18, 0.02]}, "conductivity_mass_in_electron_masses": {"300 K": [1.4, 1.4, 1.4, 1.7], "600 K": [1.7, 1.7, 1.7, 1.9], "900 K": [1.9, 1.9, 2.0, 2.1]}, "seebeck_mass_in_electron_masses": {"300 K": [3.5, 3.5, 3.5, 3.2], "600 K": [3.3, 3.3, 3.3, 3.1], "900 K": [3.2, 3.2, 3.2, 3.1]}, "highest_power_factor_over_relaxation_time_1e10_W_per_m_K2_s": {"300 K": 17, "600 K": 36, "900 K": 52}, "doping_at_that_power_factor_per_cm3": {"300 K": 4e+20, "600 K": 9e+20, "900 K": 1e+21}, "seebeck_coefficient_at_that_power_factor_microvolt_per_K": {"300 K": -159, "600 K": -165, "900 K": -196}, "gap_of_these_bands_eV": 4.48}, "ground_state": {"method": "r²SCAN+rVV10", "program": "dft", "energy_above_hull_meV_per_atom": 0, "magnetic_order": "none"}, "notes_on_the_results": {"notes": ["The bands are r²SCAN's, corrected by a fit to HSE06's own levels at 56 k-points. Near the edges the fit misses a point that is left out of it by about 1 meV, on average.", "The bands have a gap of 4.48 eV, against a gap of 3.03 eV in r²SCAN with spin–orbit coupling.", "Within 0.3 eV of their bottom, the conduction bands have minima at L (3 valleys) and at a point near k = (0.67, −0.33, 0.35) (2 valleys, 0.11 eV higher). Here k is in the reciprocal axes of the conventional cell. Valleys with a barrier of under 15 meV between them count as one.", "The highest power factor is sought among the dopings of 10¹⁷ to 10²¹ per cm³ that give the coefficient the carriers' own sign, and leave the Fermi level within 0.5 eV of the gap. At 900 K it is still rising at one of those limits.", "The remaining notes are on the crystal's structure and ground state.", "Its volume ends 7% smaller than in the measured structure from which it began. The calculation leaves out thermal and zero-point expansion."]}, "run_times": {"this_property": ["r²SCAN single point, 2 runs (15 atoms): 7 s (80 k-points) and 14 s (324 k-points) on 4 vCPUs (AMD EPYC).", "r²SCAN single point with band energies (15 atoms, 80 k-points, bands at 106 k-points): 8 s on 16 vCPUs (AMD EPYC).", "r²SCAN single point with band energies, 2 runs (15 atoms, 80 k-points): 8 s (bands at 21 k-points) and 10 s (bands at 54 k-points) on 4 vCPUs (AMD EPYC).", "r²SCAN+SOC single point with band energies, 4 runs (15 atoms, 80 k-points): from 3 s (bands at 7 k-points) to 33 s (bands at 164 k-points) on 16 vCPUs, summing to 56 s.", "Gaussian-process model of a hybrid's correction to the bands, 3 runs: 1 to 2 s each on 4 vCPUs (AMD EPYC), summing to 4 s.", "HSE06+SOC single point with band energies, 2 runs (15 atoms, 36 k-points, light settings): 59 s (bands at 25 k-points) and 92 s (bands at 20 k-points) on 16 vCPUs.", "BoltzTraP2, band interpolation and Boltzmann transport (15 atoms, 5 bands, 201 irreducible k-points): 3 s on 4 vCPUs (AMD EPYC).", "BoltzTraP2, band interpolation and search for valleys (15 atoms, 5 bands, 201 irreducible k-points): 2 s on 4 vCPUs (AMD EPYC).", "Together these used 61 vCPU-minutes."]}}